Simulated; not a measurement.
{"formula": "Cs2V3MoF12", "space_group": "R-3m", "property": "band gap", "method": {"name": "HSE06, without phonons or spin–orbit coupling", "program": "dft", "known_error": "In our tests HSE06 and r²SCAN disagreed on which magnets are half-metals, as on Co₂MnSi and Co₂FeSi, and we have no test of one spin's gap against measurement."}, "notes": ["HSE06 exaggerates a metal's splitting of the spins, and can make a half-metal of one that really has no such gap, or no moments.", "The calculation keeps the crystal's symmetry, so it could miss a gap that needs orbitals or charges to order, or atoms to pair.", "Spin–orbit coupling, which is left out, can open a gap in a partly filled 4d or 5d shell.", "An atomic sphere holds only a third to three quarters of a 4d or 5d ion's spin.", "The remaining notes are on the crystal's structure and ground state.", "r²SCAN+U can choose the wrong magnetic order, or give one to a crystal that really has none."], "caution": "The crystal's structure or ground state is in some doubt; see the notes after the results.", "values": {"band_gap_eV": 0.0, "gap_of_one_spin_eV": 8.6, "sizes_of_the_largest_moments_within_atomic_spheres_μB": {"V": 2.02, "Mo": 1.75}}, "structure": {"cell": {"a": 7.487, "c": 18.557}, "sites": [["Cs", "6c", 0, 0, 0.3805], ["V", "9d", 0.5, 0, 0.5], ["Mo", "3a", 0, 0, 0], ["F", "18h", 0.1283, 0.8717, 0.1884], ["F", "18h", 0.1352, 0.8648, 0.9417]], "relaxed_in": "r²SCAN+U (U = 1 eV on V and 2.7 eV on Mo)", "starting_structure": "a calculated one from the Alexandria database"}, "ground_state": {"method": "r²SCAN+U", "program": "dft", "energy_above_hull_meV_per_atom": 0, "band_gap_eV": 0.0, "magnetic_order": "ferromagnetic", "kind_of_order_is_decided_in_this_method": false}, "notes_on_the_results": {"notes": ["The bands touch, cross or nearly do, so any gap is under 0.05 eV.", "The band edges aren't followed once the gap has closed, so how far the bands overlap or have crossed is unknown.", "It is a half-metal in HSE06: the minority spin has a gap of 8.60 eV, with the Fermi level about 6.4 eV above the gap's lower edge.", "In r²SCAN+U it is a half-metal too.", "The remaining notes are on the crystal's structure and ground state.", "The lowest calculated mixture of competing phases rests on the fitted energy of Mo, with which that metal's compounds are usually off by 0.1 eV for each of its atoms, and seldom by over 0.3. Alloys and other metal-rich compounds of Mo are left out in r²SCAN+U, and one of them might lower the mixture.", "The magnetic order is undecided, since the lowest states are too close to rank with confidence.", "The crystal comes out as a metal with its U, which suits insulators: a U favours moments, and an order of charges or orbitals that would open a gap can be missed."]}, "run_times": {"this_property": ["HSE06 single point with band energies (18 atoms, 4×4×4 k-mesh, bands at 2 k-points, spin-polarised): 1.9 min on 16 vCPUs (Intel Xeon).", "HSE06 single point with band energies (18 atoms, 4×4×4 k-mesh, bands at 2 k-points, spin-polarised): 35 s on 32 vCPUs (AMD EPYC).", "PBEsol+U single point, 2 runs (18 atoms, 2×2×2 k-mesh, spin-polarised): 8 to 9 s each on 4 vCPUs (Intel Xeon).", "PBEsol+U search for the lowest filling of the orbitals (18 atoms, 2×2×2 k-mesh, spin-polarised, light settings): 71 s on 4 vCPUs (Intel Xeon).", "Together these used 54 vCPU-minutes."]}}